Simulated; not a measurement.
{"formula": "BaTiO3", "space_group": "P4mm", "property": "point defect", "of": {"defect": "W on Ti's site"}, "method": {"name": "DD-RSH-CAM supercell at one k-point, with the atoms relaxed from where r²SCAN left them after a search in PBEsol, and corrected for its size, with r²SCAN's changes of energy in a larger supercell of 130 atoms", "program": "Our DFT code for the hybrid's energies, with VASP 6.6.1 for the search and the defect's orbitals, our DFT code for the band gap and the permittivities, and pydefect 0.10.1 for the correction", "known_error": "Only four levels of V to Ni in semiconductors were checked, which were 0.5 eV from measured ones on average and up to 1.2; those tests had no larger supercell, no relaxation in the hybrid and no 4d or 5d guest. This method failed a later check on impurities of many sorts, though it would have passed without the cases in Ge. It missed 6 of 24 measured levels, and we allowed at most a fifth. With each missed one put at a band edge, it was off by 19% of the gap on average, and a guess of mid-gap by 28%. That leaves out 82 more, which it hadn't settled or hadn't been run for. Of the 17 in hosts other than Ge it missed 3, and was off by 14%, against that guess's 25%. Those checks against measurement, and any on this hybrid's levels in the notes, took its energies from VASP, and weren't repeated with our DFT code's, which are used here."}, "notes": ["Each charge's spin was chosen at a k-point that splits degenerate levels, and in PBEsol unless another came close there, so a higher one may be the true one. Only the nearest neighbours are listed, so longer bonds may be left out.", "Spin–orbit coupling is left out, though it is strong in the 5d shell of W, so any level or spin that involves that shell is less sure.", "The remaining notes are on the crystal's structure and ground state.", "The gap in r²SCAN is typically 20 to 30% too narrow, by our tests."], "caution": "Some of these results are doubtful; see the notes after them.", "values": {"host_band_gap_eV": 4.37, "stable_charges": [2, 1, 0], "further_charges_may_be_stable": true, "transition_levels": [{"charges": "+2/+1", "above_valence_band_eV": 3.24, "below_conduction_band_eV": 1.13}, {"charges": "+1/0", "above_valence_band_eV": 3.79, "below_conduction_band_eV": 0.58}]}, "structure": {"cell": {"a": 3.972, "c": 4.113}, "sites": [["Ba", "1a", 0, 0, 0], ["Ti", "1b", 0.5, 0.5, 0.4819], ["O", "1b", 0.5, 0.5, 0.0391], ["O", "2c", 0.5, 0, 0.5222]], "relaxed_in": "r²SCAN", "starting_structure": "a measured one from the Crystallography Open Database"}, "ground_state": {"method": "r²SCAN", "program": "our DFT code", "energy_above_hull_meV_per_atom": 0, "magnetic_order": "none"}, "notes_on_the_results": {"notes": ["By its imaginary polar vibration the perfect crystal would distort at 0 K, and these numbers are for the undistorted form.", "Charges from +2 to 0 were calculated, in a supercell of 60 atoms whose images lie 9.8 Å apart. There, at one mean-value k-point, away from Γ, VASP relaxed twelve defect structures with PBEsol, and then, with r²SCAN, the best at each charge that the defect held. A relaxation stops, often at its first step in the second functional, once it is predicted to gain under 4 meV more in the first or 8 meV in the second, and that gain is counted. One that runs out of steps may have up to 50 meV left. The size correction (after Kumagai and Oba) uses a static permittivity taken as 21 to over 200 by axis. In our DFT code's perturbation theory with r²SCAN a polar vibration is imaginary, at 129i cm⁻¹, so the crystal has no static permittivity of its own, and that vibration is taken as real and very soft.", "VASP then relaxed the perfect cell and three of the defect's structures in DD-RSH-CAM, on the same lattice. The perfect cell's atoms moved by up to 0.04 Å, which gained 0.24 eV, and the defect's structures were given the same moves beforehand. The valence-band top is the perfect cell's highest level, moved by r²SCAN's step from its k-point to the true top. The gap of 4.37 eV is DD-RSH-CAM's by our DFT code on r²SCAN's structure, plus the 0.09 eV by which relaxing widened it at the cell's k-point. DD-RSH-CAM's share of exact exchange falls from 100% at short range to 18% at long range, which is the inverse of the crystal's electronic permittivity, and is half way between at 0.3 Å. Where a band edge is made of d levels whose shell isn't full, DD-RSH-CAM's gap can be far too wide: by 1 to 3 eV in the monoxides from MnO to NiO (Liu et al., 2020, J. Phys.: Condens. Matter 32, 015502). In our tests it is 0.7 eV too wide in TiO₂, whose shell is empty, and in LiCoO₂, whose cobalt has no moment, it is 6.5 eV where HSE06 gives 4.2. Our DFT code then relaxed each of VASP's DD-RSH-CAM supercells further, with its own PAW files, starting from VASP's spins, and sought no other spin. The hybrid's structures, energies and forces, the potentials for its size corrections and the perfect cell's moves, gain and levels are all our DFT code's. VASP's runs give only the shapes and heights of the defect's orbitals, which decide whether a state counts, and the atoms' shares of the spin.", "With r²SCAN, VASP also relaxed the states that are stable or nearly so in a larger supercell, of 130 atoms whose images lie 12.6 Å apart, and corrected them likewise. That changed their energies by +0.11 eV at +2 and −0.06 eV at +1. DD-RSH-CAM wasn't run in that cell, and its energies at those charges are given the same changes. A still larger cell might move a level by up to as much again, either way.", "As the Fermi level rises through the gap, the defect's charge goes from +2 to +1, then 0. (+2/+1) lies 3.24 eV above the valence-band top and 1.13 eV below the conduction-band bottom. (+1/0) lies 3.79 eV above the valence-band top and 0.58 eV below the conduction-band bottom. No negative state was found to be stable in the gap.", "Counting from the valence-band top, the study from r²SCAN's energies, in HSE06's gap of 3.3 eV, has (+2/+1) at 3.08 eV; (+1/0) not settled. That puts (+2/+1) 0.23 eV below HSE06's conduction-band bottom. That study's energy at a charge of +1 isn't plain r²SCAN's, whose self-interaction tends to spread a carrier. The trapped electron's energy is taken from its orbital, as calculated in the same structure without that carrier. That study's figures are by VASP.", "At a charge of +2, it has 6 O at 1.81 to 2.14 Å, where Ti had 5 O at 1.76 to 2.01 Å. At a charge of +1, with one unpaired electron and 94% of the atoms' spin on one Ti, it has 6 O at 1.88 to 1.94 Å, where Ti had 5 O at 1.76 to 2.01 Å. At a charge of 0, with two unpaired electrons and 85% of the atoms' spin on one Ti and one W, it has 6 O at 1.86 to 2.02 Å, where Ti had 5 O at 1.76 to 2.01 Å.", "No figures are given for its capture of a hole at a charge of +1, since the larger supercell changed the energies of the two charges, but the atoms' relaxation between them was calculated only in the smaller one.", "Where W has a partly filled d or f shell, its levels are less sure, since its starting structures and spins come from semilocal functionals, and a hybrid too can misplace such a shell. No run was made at a negative charge, since the search stops where PBEsol shows no level of the defect's own for more electrons, so such a state isn't ruled out.", "Another form of this crystal is 2 meV per atom lower, so this one may be unstable to a distortion that this supercell can't hold.", "The functionals r²SCAN, HSE06 and DD-RSH-CAM agree that this defect can turn positive (a donor level), and that it is stable at a charge of +2, +1 and 0. A level counts here however deep it is, and needn't dope the crystal. Further charges may be stable in each. The one level that can be compared is (+2/+1): r²SCAN, HSE06 and DD-RSH-CAM put it 93%, 86% and 74% of the way up their gaps, and differ by 19% of the gap. Levels that aren't settled in r²SCAN or HSE06 are left out of this comparison, and the functionals may differ more on those. These results aren't independent: each hybrid starts from r²SCAN's structures and spins and tries no other charge, and r²SCAN takes HSE06's band edges. For r²SCAN this comparison takes VASP's results."]}, "run_times": {"this_property": ["Our DFT code, r²SCAN DFPT permittivity and Born charges with their ground state (5 atoms, 250 k-points, further k-points of its own for the field's response): 17 s on 4 vCPUs (Intel Xeon).", "Our DFT code, RPA@r²SCAN dielectric matrix at one q-point with its ground state (5 atoms, 8 k-points, 582 empty bands, 150 eV screening cutoff): 5 s on 4 vCPUs (AMD EPYC).", "Our DFT code, DD-RSH-CAM single point (5 atoms, 128 k-points): 12 s on 16 vCPUs (AMD EPYC).", "Our DFT code, r²SCAN single point (5 atoms, 128 k-points): 5 s on 4 vCPUs (AMD EPYC).", "Our DFT code, HSE06 single point (5 atoms, 128 k-points): 11 s on 16 vCPUs (AMD EPYC).", "Our DFT code, r²SCAN single point with band energies (5 atoms, 250 k-points, bands at 4 k-points): 5 s on 4 vCPUs (AMD EPYC).", "Our DFT code, r²SCAN DFPT Γ-point phonons, permittivity and Born charges with their ground state (5 atoms, 250 k-points, further k-points of its own for the field's response): 31 s on 4 vCPUs (Intel Xeon).", "pydefect, finite-size charge corrections, 22 runs: 2 to 9 s each on 4 vCPUs, summing to 66 s.", "Our DFT code, DD-RSH-CAM single point of a supercell, 2 runs (60 atoms, 1 k-point): 85 s to 2.8 min each on 4 vCPUs (Intel Xeon).", "Our DFT code, DD-RSH-CAM further relaxation of a supercell's atoms, 4 runs (60 atoms, 1 k-point): from 5.2 min (4 steps) to 2.7 h (spin-polarised, 7 steps) on 4 vCPUs (Intel Xeon), summing to 6.5 h.", "Its runs, timed or not, include those on the perfect crystal, and the semilocal search for the defect's structures."]}}